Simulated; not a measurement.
{"formula": "Ca3Al2N4", "space_group": "Pnnm", "property": "refractive index and optical absorption", "method": {"name": "r²SCAN by independent particles, moved to HSE06's gap, without excitons, local fields, phonons or spin–orbit coupling", "program": "dft", "known_error": "In our tests on 54 crystals with direct gaps over 1.2 eV, it missed the refractive index measured below the gap by 3% on average, while Abbe numbers were about a quarter too high, and absorption near the edge was often only half the measured."}, "notes": ["The onsets share the error of HSE06's gap. In our tests on 150 semiconductors to which it gave 1 to 4 eV, HSE06 missed the measured gap by 0.3 eV on average, and was up to about 1 eV too narrow in ionic ones.", "The remaining notes are on the crystal's structure and ground state.", "The gap in r²SCAN is typically 20 to 30% too narrow, by our tests."], "values": {"refractive_index_at_long_wavelengths": 2.19, "electronic_permittivity": 4.8, "refractive_index_at_589_nm": 2.28, "refractive_index_at_589_nm_by_polarisation": {"along a": 2.34, "along b": 2.26, "along c": 2.24}, "birefringence_at_long_wavelengths": 0.08, "birefringence_at_589_nm": 0.097, "abbe_number": 18, "onset_of_direct_absorption_at_1_per_μm_eV": 3.46, "onset_above_band_gap_eV": 0.6, "onset_of_direct_absorption_at_10_per_μm_eV": 4.01, "direct_absorption_at_589_nm_per_μm": 0, "efficiency_of_an_ideal_solar_cell_0.5_μm_thick_by_direct_absorption_percent": 1.9}, "structure": {"cell": {"a": 5.841, "b": 12.807, "c": 3.258}, "sites": [["Ca", "2a", 0, 0, 0], ["Ca", "4g", 0.2843, 0.2004, 0], ["Al", "4g", 0.1136, 0.4186, 0], ["N", "4g", 0.2126, 0.5599, 0], ["N", "4g", 0.2979, 0.8435, 0]], "relaxed_in": "r²SCAN", "starting_structure": "a calculated one from the Alexandria database"}, "ground_state": {"method": "r²SCAN", "program": "dft", "energy_above_hull_meV_per_atom": 33, "magnetic_order": "none"}, "notes_on_the_results": {"notes": ["Every transition is moved up by 0.66 eV, which makes the least direct gap 3.03 eV, as in HSE06. The band gap in HSE06 is 2.85 eV, and without phonons nothing is absorbed between the two.", "The transition across r²SCAN's least direct gap, at Γ, is weak: its Kane energy 2|p|²/m is 0.44 eV, as a mean over polarisations (0.00 along a, 0.00 along b and 1.3 along c). The first transition at that point whose mean Kane energy is 1 eV or more lies 0.44 eV higher.", "Direct absorption that is under 1 per μm, but can still matter in a thick piece, begins at the least direct gap of 3.03 eV.", "Some polarisation reaches 1 per μm at 3.42 eV, and at 3.58 eV all of them do, a spread of 0.16 eV. By axis, it is first reached at 3.42 eV along a, 3.58 eV along b and 3.46 eV along c.", "Up to 10 eV, the mean ε₂, smoothed by 0.1 eV, has peaks of 6.1 at 5.5 eV, 5.5 at 7.5 eV, 5.5 at 8.3 eV and 5.4 at 9.3 eV.", "Sunlight (AM1.5G) offers 2.7 mA/cm² above the band gap of 2.85 eV, of which a film 500 nm thick on a mirror, with no reflection at its front, absorbs 0.8 by direct transitions. With only the radiative loss of a perfect absorber with that gap, a film's efficiency would be 1.9%.", "The remaining notes are on the crystal's structure and ground state.", "The crystal lies 33 meV per atom above another structure of this formula, a measured one (COD 4321678) in space group P2_12_12_1."]}, "run_times": {"this_property": ["HSE06 single point with band energies (18 atoms, 40 k-points, bands at 6 k-points): 18 s on 16 vCPUs (Intel Xeon).", "r²SCAN single point with independent-particle optics (18 atoms, 80 k-points, 40-point k-mesh for the optics, 140 bands, k·p interpolation between the k-points): 91 s on 4 vCPUs (Intel Xeon).", "r²SCAN single point with independent-particle optics (18 atoms, 80 k-points, 1 k-point for the optics, 56 empty bands): 23 s on 4 vCPUs (Intel Xeon).", "Together these used 12 vCPU-minutes."]}}